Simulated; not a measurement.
{"material": "amorphous Ge₂₇Sb₁₀Se₃₄Te₂₉", "family": "selector and phase-change alloys", "design": {"base": "Se", "second": "Sb", "second_percent": 10, "third": "Te", "third_percent": 29, "fourth": "Ge", "fourth_percent": 27}, "nominal_atomic_percent": {"Ge": 27.0, "Sb": 10.0, "Se": 34.0, "Te": 29.0}, "method": "One cell of this glass, which learned potentials quenched from the melt and DFT then relaxed. One cell's values scatter about the glass's. The melts were cooled under a load, which was chosen to bring six trial glasses near their measured densities. So fast a quench leaves more disorder than a real glass has, and the composition may really crystallise or unmix. VASP then calculated the cells in r²SCAN+rVV10 at one k-point, without spin. A cell counts as relaxed if no force is over 0.15 eV/Å. A learned potential proposes how the ions follow a strain or a field, and directions in which it slides are pinned. That can leave one cell's modulus a fifth too high. The moduli are Voigt's averages, an upper bound. Neighbours are counted within 0.4 Å of the sum of their covalent radii but not across four-membered rings, and their means are over the atoms. The mean bond length averages each kind of bond's median. The formation energy is from the elements' crystals and molecules, whose runs had their own cutoff and k-meshes, with no correction. The electrons' responses are plain r²SCAN's. The spectrum is of independent electrons on a finer mesh, with the empty bands raised by HSE06's shift. Tauc's line is fitted where α is 100,000 to 400,000 per cm. The index is at 1550 nm, from that spectrum alone. The index leaves out the defects' absorption, below the Tauc gap or under 0.25 eV in r²SCAN. A nearly gapless cell's index can be a fifth from the others'.", "check_against_measurements": {"summary": "Against measurements on chalcogenide films and glasses, this method's mean error, and its root-mean-square error in a change, were: density 3% low and 4% (32 cases, and 1 with no value); Young's modulus 14% low and 20% (32 cases); index 7% high and 11% (18 cases); dielectric constant κ 4% high and 24% (8 cases, and 2 with no value); Tauc gap 22% low and 29% (27 cases). Over amorphous materials of all sorts, they were 1% high and 2% for 50 bond lengths, and 1% high and 13% for 53 coordination numbers. Between like materials the Tauc gap did no better than predicting no change. There were too few cases to judge dielectric constant κ. No formation energy or thermal conductivity was compared.", "properties": {"density": {"bar": "met", "least_change_taken_as_resolved": "10%"}, "Young's modulus": {"bar": "missed, with an error in a change of 20%, against a bar of 13% and 44% for predicting no change", "least_change_taken_as_resolved": "22%"}, "refractive index": {"bar": "missed, with an error in a change of 11%, against a bar of 3.5% and 22% for predicting no change", "least_change_taken_as_resolved": "13%"}, "mean bond length": {"bar": "missed, with an error in a change of 2.7% among films, against a bar of 2% and 22% for predicting no change", "least_change_taken_as_resolved": "4%"}, "mean coordination number": {"bar": "missed, with an error in a change of 13% (15% among films), against a bar of 10% and 69% for predicting no change", "least_change_taken_as_resolved": "17%"}}, "failed": {"Tauc gap, between like materials": "an error in a change of 29%, against a bar of 9% and 24% for predicting no change"}}, "atoms_in_the_cell": {"Ge": 27, "Sb": 10, "Se": 34, "Te": 29}, "density_g_per_cm3": 5.027, "youngs_modulus_gpa": 21.329, "mean_coordination": 2.62, "mean_bond_length_angstrom": 2.565, "formation_energy_ev_per_atom": -0.089, "static_dielectric_constant": 17.81, "refractive_index": 3.401, "tauc_gap_ev": 0.883, "bulk_modulus_gpa": 16.439, "shear_modulus_gpa": 8.307, "electronic_dielectric_constant": 10.295, "hse06_gap_between_levels_at_gamma_ev": 1.153, "failures": [], "structure_from_the_learned_potential": {"cubic_cell_side_angstrom": 14.619, "positions_angstrom": {"Ge": [[1.685, 9.794, 1.964], [10.994, 13.225, 2.606], [4.53, 12.602, 0.4], [0.569, 6.284, 6.302], [8.231, 7.729, 6.584], [1.796, 0.209, 10.067], [3.952, 1.334, 1.965], [0.929, 10.292, 5.807], [12.118, 0.048, 13.884], [4.702, 0.014, 11.775], [4.578, 7.657, 10.815], [12.939, 3.179, 13.489], [7.041, 8.084, 3.491], [9.848, 2.809, 8.613], [3.994, 0.09, 7.533], [5.912, 4.453, 3.774], [9.587, 8.372, 13.632], [1.449, 9.066, 13.245], [0.221, 6.658, 0.064], [13.536, 6.259, 3.298], [6.184, 2.552, 9.541], [5.051, 5.748, 7.795], [10.213, 0.031, 5.897], [9.355, 11.248, 6.403], [1.726, 5.32, 9.643], [5.331, 9.339, 0.284], [10.29, 11.544, 12.232]], "Sb": [[0.694, 10.199, 9.395], [8.466, 8.635, 9.973], [7.893, 11.773, 3.02], [7.1, 1.852, 0.004], [1.592, 14.117, 4.557], [7.709, 5.725, 0.38], [13.668, 13.04, 7.266], [14.208, 3.041, 3.795], [11.258, 4.739, 5.666], [12.924, 4.27, 9.727]], "Se": [[10.551, 13.888, 12.221], [13.387, 10.43, 6.853], [11.875, 4.767, 12.096], [4.308, 2.23, 10.989], [13.462, 7.884, 1.615], [10.384, 11.048, 3.375], [14.281, 7.611, 12.588], [9.554, 2.306, 6.257], [1.686, 8.233, 5.053], [0.659, 11.728, 3.863], [9.015, 14.08, 1.757], [3.017, 5.89, 11.479], [1.767, 0.889, 7.696], [1.833, 0.227, 2.023], [1.061, 5.223, 3.577], [6.038, 11.376, 13.72], [5.697, 1.753, 7.329], [2.329, 11.133, 7.564], [11.983, 14.607, 4.32], [12.182, 4.36, 2.727], [12.091, 10.451, 11.063], [2.489, 7.549, 0.206], [11.283, 2.073, 0.232], [12.749, 7.099, 5.381], [10.208, 6.617, 0.471], [13.442, 3.321, 6.261], [3.977, 10.92, 2.051], [5.619, 14.21, 1.852], [7.534, 9.283, 1.508], [0.76, 10.892, 14.523], [0.623, 3.359, 10.494], [8.346, 1.66, 10.128], [11.884, 1.885, 9.436], [10.238, 10.553, 14.38]], "Te": [[14.278, 13.017, 10.034], [10.905, 13.232, 7.99], [4.046, 2.651, 4.198], [11.007, 8.141, 11.305], [4.167, 13.257, 5.352], [8.044, 3.649, 2.535], [6.873, 4.89, 6.143], [14.098, 1.06, 12.546], [6.497, 5.131, 9.862], [7.447, 12.749, 7.725], [4.505, 8.211, 8.16], [7.133, 14.444, 12.471], [4.88, 6.689, 2.981], [8.049, 3.895, 12.932], [9.396, 7.231, 4.194], [7.176, 7.945, 12.739], [2.936, 9.979, 11.308], [2.901, 4.373, 7.501], [12.988, 12.972, 0.994], [4.46, 2.906, 14.603], [2.832, 13.818, 13.421], [6.74, 9.901, 5.356], [10.327, 9.134, 7.756], [0.054, 7.209, 8.918], [0.442, 4.084, 0.089], [4.079, 13.123, 9.666], [8.137, 11.322, 10.73], [7.769, 13.928, 5.173], [10.151, 5.435, 8.317]]}}, "structure_relaxed_by_dft": {"cubic_cell_side_angstrom": 14.674, "positions_angstrom": {"Ge": [[1.955, 9.874, 2.045], [11.1, 13.287, 2.658], [4.662, 12.592, 0.415], [0.532, 6.292, 6.374], [8.131, 7.772, 6.586], [1.754, 0.228, 10.056], [3.911, 1.28, 1.984], [0.9, 10.316, 5.886], [12.404, 0.046, 14.106], [4.779, 0.007, 11.836], [4.518, 7.631, 10.93], [13.028, 3.223, 13.567], [7.017, 8.113, 3.383], [9.835, 2.838, 8.61], [4.03, 0.08, 7.551], [5.786, 4.492, 3.71], [9.805, 8.377, 13.6], [1.494, 9.209, 13.358], [0.284, 6.761, 0.088], [13.621, 6.305, 3.363], [6.204, 2.545, 9.577], [4.998, 5.741, 7.823], [10.101, 0.062, 5.849], [8.731, 11.394, 6.393], [1.669, 5.341, 9.677], [5.677, 9.269, 0.057], [10.646, 11.521, 12.445]], "Sb": [[0.669, 10.272, 9.455], [8.33, 9.272, 9.61], [7.951, 12.141, 2.825], [7.094, 1.933, 0.061], [1.588, 14.076, 4.571], [7.811, 5.814, 0.377], [13.484, 13.074, 7.286], [14.249, 3.046, 3.832], [11.266, 4.755, 5.682], [12.909, 4.258, 9.774]], "Se": [[10.915, 13.88, 12.456], [13.403, 10.44, 6.911], [12.025, 4.861, 12.197], [4.332, 2.219, 11.027], [13.593, 7.945, 1.701], [10.328, 11.241, 3.577], [14.251, 7.901, 12.799], [9.432, 2.327, 6.262], [1.621, 8.245, 5.112], [0.692, 11.679, 3.878], [9.245, 13.988, 1.404], [2.922, 5.866, 11.56], [1.794, 0.859, 7.661], [1.829, 0.107, 2.037], [1.067, 5.231, 3.653], [6.281, 11.493, 13.796], [5.787, 1.693, 7.374], [2.312, 11.206, 7.6], [11.935, 0.141, 4.309], [12.274, 4.427, 2.736], [12.31, 10.365, 11.072], [2.578, 7.626, 0.145], [11.389, 2.06, 0.246], [12.785, 7.087, 5.476], [10.352, 6.555, 0.355], [13.452, 3.278, 6.296], [4.122, 11.128, 2.209], [5.711, 14.343, 1.769], [7.73, 9.274, 1.465], [1.044, 11.081, 0.025], [0.582, 3.318, 10.407], [8.376, 1.687, 10.169], [11.843, 1.883, 9.479], [10.665, 10.404, 14.538]], "Te": [[14.247, 13.092, 10.021], [10.742, 13.316, 7.977], [3.93, 2.667, 4.171], [10.97, 8.188, 11.169], [4.218, 13.294, 5.358], [7.99, 3.662, 2.597], [6.763, 5.05, 6.047], [14.406, 1.131, 12.852], [6.507, 5.136, 9.863], [6.742, 11.413, 8.229], [4.332, 8.157, 8.286], [7.209, 14.572, 12.565], [4.878, 6.675, 2.676], [8.046, 3.933, 12.991], [9.362, 7.273, 4.228], [7.313, 8.015, 12.758], [2.949, 10.028, 11.334], [2.866, 4.324, 7.565], [13.185, 12.97, 1.174], [4.391, 2.838, 14.648], [2.921, 13.676, 13.419], [6.481, 9.765, 5.349], [10.27, 9.268, 7.562], [14.614, 7.202, 8.968], [0.482, 4.163, 0.055], [4.046, 13.209, 9.718], [8.581, 11.746, 10.845], [7.72, 13.979, 5.118], [10.139, 5.459, 8.297]]}}, "run_times": ["melt and quench on a learned NEP in LAMMPS, and an anneal on PET-MAD-S 1.6, 6 runs (100 atoms): 976 to 2,104 s each on 4 vCPUs (AMD EPYC).", "r²SCAN+rVV10 relaxation in VASP, 6 runs (100 atoms): 520 to 6,633 s each on 16 vCPUs (AMD EPYC, Intel Xeon).", "r²SCAN response to a field in VASP, 4 runs (100 atoms): 1,460 to 2,793 s each on 16 vCPUs (AMD EPYC, Intel Xeon).", "r²SCAN+rVV10 force constants in VASP, 4 runs (100 atoms): 521 to 810 s each on 16 vCPUs (AMD EPYC, Intel Xeon).", "r²SCAN+rVV10 elastic constants in VASP, 6 runs (100 atoms): 767 to 2,560 s each on 16 vCPUs (AMD EPYC, Intel Xeon).", "HSE06 levels in VASP, 4 runs (100 atoms): 166 to 242 s each on 16 vCPUs (AMD EPYC).", "r²SCAN optical spectrum in VASP, 4 runs (100 atoms): 606 to 1,110 s each on 16 vCPUs (AMD EPYC)."]}